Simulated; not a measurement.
{"formula": "Ba3ScGa2O8", "space_group": "C2/m", "property": "orbital make-up of the electronic states", "method": {"name": "r²SCAN, with Löwdin's projections of the states", "program": "our DFT code", "known_error": "In our tests on 61 crystals, our DFT code and VASP agreed within 0.05 eV on a centre and 1 point on a share nine times in ten, but another choice of orbitals often changes a share by 10 to 60% of itself, and typically moves a centre by 0.1 eV, or by 0.3 for an early metal's d and 0.7 for a metal's p."}, "notes": ["Our DFT code projects the states on free atoms' orbitals, made orthogonal by Löwdin's method, and our own script averages over energy, so counts and shares are approximate.", "A shell's centre is the mean energy of the middle 80% of its filled states, over all its element's atoms, and its marks are the means around their 10% and 90% points. Its count includes its share of the bonds, so a formally empty shell has one too.", "What a shell has below the lowest energy that is counted, as in the 2s bands of N, O and F, is left out, so its count can be short.", "Energies are from the valence-band top, and states are counted down to −12 eV, or −17 for Ba 5p and Ga 4s. A shell may have gaps between its marks, so its centre is a mean and needn't be a level. Weight in a distant band can pull a mark far out, and the centre too.", "The shares of the highest filled and the lowest empty state are means over any states that are degenerate with them. Those within 0.3 eV can differ, since a flatter band nearby can outweigh that state.", "The rest of the states lies in shells that aren't named, such as most elements' outer s, or in no orbital, as between the atoms. Most metals' empty p shells aren't projected on, so their neighbours' counts and shares take in part of that weight.", "The empty d shell of Ba is projected on for the shares, and not for the counts.", "The d shells of Ba and Sc are wide enough to take in part of the neighbours' states, so their weight in the filled states can be too high.", "These states are calculated without spin–orbit coupling, which would split Ba 5p.", "The remaining notes are on the crystal's structure and ground state.", "Where the moments lie on non-metals, the gap in r²SCAN can be far narrower than a hybrid functional's.", "r²SCAN can choose the wrong magnetic order, or give one to a crystal that really has none."], "caution": "The crystal's structure or ground state is in some doubt; see the notes after the results.", "structure": {"cell": {"a": 10.1, "b": 5.796, "c": 7.427, "beta": 93.19}, "sites": [["Ba", "2a", 0, 0, 0], ["Ba", "4i", 0.3325, 0, 0.3419], ["Sc", "2c", 0, 0, 0.5], ["Ga", "4i", 0.3398, 0, 0.7684], ["O", "4i", 0.1609, 0, 0.7054], ["O", "4i", 0.3854, 0, 0.0106], ["O", "8j", 0.0906, 0.2464, 0.3423]], "relaxed_in": "r²SCAN", "starting_structure": "a calculated one from the Alexandria database"}, "values": {"filled_shells": {"Ba 5p": {"electrons_per_atom": 5.9, "centre_eV": -10.54, "lower_mark_eV": -11.1, "upper_mark_eV": -9.6}, "Sc 3d": {"electrons_per_atom": 1.2, "centre_eV": -2.17, "lower_mark_eV": -4.6, "upper_mark_eV": -1.1}, "Ga 4s": {"electrons_per_atom": 0.5, "centre_eV": -4.94, "lower_mark_eV": -5.4, "upper_mark_eV": -4.6}, "Ga 4p": {"electrons_per_atom": 0.8, "centre_eV": -2.77, "lower_mark_eV": -5.6, "upper_mark_eV": -1.7}, "O 2p": {"electrons_per_atom": 5.1, "centre_eV": -1.56, "lower_mark_eV": -3.8, "upper_mark_eV": -0.4}}, "shares_within_0.3_eV_of_the_valence_band_top_percent": {"O 2p": 94, "Ba 5d": 2, "the rest": 3}, "shares_within_0.3_eV_of_the_conduction_band_bottom_percent": {"O 2p": 87, "Ba 5d": 5, "Ga 4p": 2, "the rest": 5}, "shares_of_the_highest_filled_state_percent": {"O 2p": 96, "the rest": 4}, "shares_of_the_lowest_empty_state_percent": {"O 2p": 84, "Ba 5d": 5, "Ga 4p": 3, "Sc 3d": 1, "the rest": 7}, "other_spins_edge_below_the_valence_band_top_eV": 0.01, "other_spins_edge_above_the_conduction_band_bottom_eV": 3.19, "top_and_bottom_have_opposite_spins": false}, "ground_state": {"method": "r²SCAN", "program": "our DFT code", "energy_above_hull_meV_per_atom": 60, "magnetic_order": "ferromagnetic", "kind_of_order_is_decided_in_this_method": false}, "notes_on_the_results": {"notes": ["The highest energy at which Ba 5p holds most of the states is −10.11 eV, and the next band begins 4.60 eV above that.", "The remaining notes are on the crystal's structure and ground state.", "The crystal's relaxation began in space group P-3m1 with 14 atoms in the primitive cell, and didn't keep that symmetry.", "The magnetic order is undecided, since the lowest states are too close to rank with confidence.", "The gap depends on the order: in r²SCAN and on the same k-points, another state, with opposed spins and no net moment, has a gap that is 0.12 eV wider."]}, "run_times": {"this_property": ["Our DFT code, r²SCAN single point with density of states, 2 runs (28 atoms, 5×5×5 k-mesh, 11×11×11 k-mesh for the density of states, spin-polarised): 5.3 to 5.7 min each on 16 vCPUs (AMD EPYC).", "Of these, the runs added for the analysis of the shells (methods run: r²SCAN) used 92 vCPU-minutes.", "Of these, the runs added for the analysis of the band edges (methods run: r²SCAN) used 85 vCPU-minutes.", "A calculation may also rest on runs that weren't added for it."]}}